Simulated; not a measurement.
{"formula": "V10Ga6N", "space_group": "P-31m", "property": "Bader charges", "method": {"name": "r²SCAN, with Bader's analysis of the density", "program": "our DFT code", "known_error": "In our tests on over 100 crystals, our DFT code's and VASP's mean charges of an element differed by 0.01 e in the median, and by about 0.3 e at most, in perchlorates, where our DFT code's match a calculation with all the electrons."}, "notes": ["Sites are numbered by element in the order of the structure's list, and are given only where an element's atoms differ by 0.05 e or more.", "A Bader charge is not an oxidation state: in a salt it's usually smaller, and in an alloy it also counts how the atoms share the space.", "Our own script averages the atoms' charges, and gives any maximum of the density on a bond between two like atoms of a non-metal or metalloid to those atoms.", "Electrons between the atoms, as in an electride, count as an atom's unless the density has a maximum there.", "The remaining notes are on the crystal's structure and ground state.", "r²SCAN can give a metal moments that are too large, or that the real one lacks, and can choose the wrong order."], "values": {"mean_charges_e": {"V": 0.82, "Ga": -1.07, "N": -1.76}, "charges_of_unlike_sites_e": {"V1": 0.7, "V2": 0.68, "V3": 0.9}, "mean_basin_volumes_Å3": {"V": 11.2, "Ga": 17.0, "N": 10.1}}, "structure": {"cell": {"a": 7.305, "c": 4.856}, "sites": [["V", "2c", "1/3", "2/3", 0], ["V", "2d", "1/3", "2/3", 0.5], ["V", "6k", 0.2265, 0, 0.2457], ["Ga", "6k", 0.4035, 0, 0.745], ["N", "1a", 0, 0, 0]], "relaxed_in": "r²SCAN", "starting_structure": "a calculated one from the Alexandria database"}, "ground_state": {"method": "r²SCAN", "program": "our DFT code", "energy_above_hull_meV_per_atom": 0, "magnetic_order": "ferrimagnetic"}, "run_times": {"this_property": ["Our DFT code, r²SCAN single point with Bader charges (17 atoms, 490 k-points, spin-polarised): 72 s on 16 vCPUs (AMD EPYC)."]}}